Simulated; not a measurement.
{"formula": "Sc3In3ZrSe8", "space_group": "R-3m", "property": "phonon spectrum", "method": {"name": "harmonic phonons by finite displacements in r²SCAN+rVV10", "program": "The DFT code for the forces and phonopy 4.13 for the interpolation, with our own scripts for the force constants and sums", "known_error": "In our tests on crystals that r²SCAN makes metals without moments, the entropy at 298 K was typically 2% from the measured one and at worst 13% too low (13 crystals), the highest optical frequency at Γ, without any longitudinal shift, typically 4% and at worst 14% (14), and the zone's boundary wasn't tested."}, "notes": ["The force constants are from frozen waves at 4 distinct wavevectors, on a superlattice that is at least 15 Å across. The softest waves were calculated again with more k-points.", "The electrons are smeared by 0.15 eV, which weakens any anomaly that comes from the Fermi surface.", "The sums over the modes are given whether or not the crystal survives to each temperature, and leave out anharmonicity, thermal expansion and the electrons' part.", "The k-points can move a metal's low modes far: in our tests a denser mesh raised one by half in one metal, and made a large imaginary one real in another.", "An instability that the Fermi surface causes between the calculated wavevectors could be missed, as could a weak one to a uniform strain.", "The Debye temperature is that of a Debye spectrum with the same mean frequency, and can lie far from the usual one, which rests on the sound waves.", "The dispersion's lines are in the reciprocal axes of the conventional cell, and run from Γ up to the wave that doubles the primitive cell. A point with * is interpolated, which is least sure for the lowest branches, and can make a real mode imaginary.", "Wavevectors q are in the reciprocal axes of the conventional cell."], "caution": "Some of these results are doubtful; see the notes after them.", "structure": {"cell": {"a": 7.719, "c": 22.773}, "sites": [["Sc", "9d", 0.5, 0, 0.5], ["In", "9e", 0.5, 0, 0], ["Zr", "3b", 0, 0, 0.5], ["Se", "6c", 0, 0, 0.2335], ["Se", "18h", 0.1662, 0.8338, 0.568]], "relaxed_in": "r²SCAN+rVV10", "starting_structure": "a calculated one from the Alexandria database"}, "values": {"has_imaginary_modes": false, "highest_frequency_cm-1": 292, "optical_frequencies_at_gamma_cm-1": [32, 37, 37, 48, 48, 53, 54, 54, 67, 94, 94, 94, 96, 96, 103, 130, 131, 131, 131, 131, 134, 134, 134, 142, 147, 147, 149, 149, 166, 169, 173, 173, 174, 184, 189, 189, 195, 195, 251, 251, 253, 276], "frequencies_at_zone_boundary_cm-1": {"q = (0, 1/2, 1)": [27, 36, 36, 38, 45, 46, 51, 53, 63, 65, 70, 72, 78, 88, 88, 91, 108, 108, 121, 122, 126, 133, 133, 139, 141, 145, 145, 147, 153, 156, 166, 168, 168, 172, 178, 186, 196, 202, 215, 223, 230, 231, 239, 245, 257], "q = (0, 0, 3/2)": [35, 36, 36, 41, 41, 42, 42, 60, 64, 64, 67, 92, 94, 95, 95, 99, 99, 106, 121, 121, 122, 124, 128, 128, 132, 132, 134, 142, 142, 150, 150, 165, 172, 174, 174, 175, 184, 190, 190, 196, 196, 263, 263, 269, 292], "q = (1/2, 0, 1/2)": [38, 39, 46, 46, 50, 53, 54, 60, 62, 65, 71, 77, 80, 91, 95, 97, 109, 109, 119, 124, 128, 129, 130, 130, 137, 141, 143, 144, 151, 154, 161, 164, 166, 171, 178, 187, 195, 197, 218, 224, 228, 232, 249, 251, 273]}, "dispersion_cm-1": {"(ζ, 0, 0)": {"ζ = 0": [0, 0, 0, 32, 37, 37, 48, 48, 53, 54, 54, 67, 93, 93, 94, 96, 96, 103, 130, 131, 131, 131, 131, 134, 134, 134, 142, 147, 147, 149, 149, 166, 169, 173, 173, 174, 184, 189, 189, 195, 195, 251, 251, 253, 276], "ζ = 3/4*": [36, 37, 40, 42, 42, 48, 56, 56, 60, 61, 64, 79, 86, 89, 94, 96, 101, 112, 122, 123, 124, 128, 131, 132, 136, 138, 140, 144, 150, 152, 165, 166, 168, 171, 174, 182, 185, 194, 196, 201, 213, 249, 258, 263, 277], "ζ = 3/2": [27, 36, 36, 38, 45, 46, 51, 53, 63, 65, 70, 72, 78, 88, 88, 91, 108, 108, 121, 122, 126, 133, 133, 139, 141, 145, 145, 147, 153, 156, 166, 168, 168, 172, 178, 186, 196, 202, 215, 223, 230, 231, 239, 245, 257]}, "(ζ, ζ, 0)": {"ζ = 0": [0, 0, 0, 32, 37, 37, 48, 48, 53, 54, 54, 67, 93, 93, 94, 96, 96, 103, 130, 131, 131, 131, 131, 134, 134, 134, 142, 147, 147, 149, 149, 166, 169, 173, 173, 174, 184, 189, 189, 195, 195, 251, 251, 253, 276], "ζ = 1/3*": [38, 39, 43, 44, 46, 49, 51, 53, 62, 71, 76, 80, 81, 82, 83, 100, 106, 107, 117, 126, 127, 134, 135, 136, 139, 140, 143, 147, 148, 163, 164, 167, 171, 172, 172, 177, 197, 220, 221, 224, 228, 229, 246, 249, 253], "ζ = 1/2": [27, 36, 36, 38, 45, 46, 51, 53, 63, 65, 70, 72, 78, 88, 88, 91, 108, 108, 121, 122, 126, 133, 133, 139, 141, 145, 145, 147, 153, 156, 166, 168, 168, 172, 178, 186, 196, 202, 215, 223, 230, 231, 239, 245, 257]}, "(0, 0, ζ)": {"ζ = 0": [0, 0, 0, 32, 37, 37, 48, 48, 53, 54, 54, 67, 93, 93, 94, 96, 96, 103, 130, 131, 131, 131, 131, 134, 134, 134, 142, 147, 147, 149, 149, 166, 169, 173, 173, 174, 184, 189, 189, 195, 195, 251, 251, 253, 276], "ζ = 3/4*": [23, 23, 33, 39, 39, 43, 46, 46, 58, 58, 60, 82, 94, 94, 94, 98, 98, 104, 126, 126, 127, 128, 130, 130, 133, 133, 137, 144, 144, 150, 150, 165, 171, 173, 173, 174, 184, 189, 189, 196, 196, 257, 257, 262, 284], "ζ = 3/2": [35, 36, 36, 41, 41, 42, 42, 60, 64, 64, 67, 92, 94, 95, 95, 99, 99, 106, 121, 121, 122, 124, 128, 128, 132, 132, 134, 142, 142, 150, 150, 165, 172, 174, 174, 175, 184, 190, 190, 196, 196, 263, 263, 269, 292]}}, "density_of_states": {"bin_width_cm-1": 20, "percent_of_modes": [0, 7, 13, 7, 10, 4, 16, 9, 12, 7, 4, 3, 5, 2, 0]}, "mean_frequency_cm-1": 131, "mean_frequency_by_element_cm-1": {"Sc": 196, "In": 54, "Zr": 147, "Se": 134}, "debye_temperature_of_the_mean_frequency_K": 251, "widest_gap_cm-1": 0, "zero_point_energy_meV_per_atom": 24.4, "vibrational_free_energy_meV_per_atom": {"50 K": 23, "100 K": 17, "200 K": -8, "298 K": -45, "600 K": -202, "1000 K": -469}, "vibrational_entropy_J_per_K_mol_atoms": {"50 K": 6.7, "100 K": 16.7, "200 K": 31.2, "298 K": 40.6, "600 K": 57.6, "1000 K": 70.3}, "isochoric_heat_capacity_J_per_K_mol_atoms": {"50 K": 10.4, "100 K": 18.3, "200 K": 22.9, "298 K": 24.0, "600 K": 24.7, "1000 K": 24.9}, "isochoric_specific_heat_at_298_K_J_per_g_K": 0.299, "mean_on_site_force_constant_N_per_m": {"Sc": 111, "In": 23, "Zr": 140, "Se": 92}, "rms_displacement_along_one_axis_at_298_K_Å": {"Sc": 0.098, "In": 0.169, "Zr": 0.096, "Se": 0.097}, "rms_displacement_along_one_axis_at_0_K_Å": {"Sc": 0.048, "In": 0.055, "Zr": 0.041, "Se": 0.043}, "rms_displacement_by_axis_at_298_K_Å": {"Sc": {"c": 0.11, "perpendicular to c": 0.091}, "In": {"c": 0.181, "perpendicular to c": 0.162}, "Zr": {"c": 0.104, "perpendicular to c": 0.092}, "Se": {"c": 0.104, "perpendicular to c": 0.094}}}, "ground_state": {"method": "r²SCAN+rVV10", "program": "dft", "energy_above_hull_meV_per_atom": 26, "magnetic_order": "none"}, "notes_on_the_results": {"notes": ["The zone's boundary is listed only where a wave doubles the cell. The softest mode there has 46% of its kinetic energy on In, 43% on Se and 11% on Sc. In moves furthest.", "The spectrum has no gap wider than 6 cm⁻¹.", "It's calculated as a metal, without LO–TO splitting, so if the real crystal has a gap, the top of each band of modes may be too low.", "The remaining notes are on the crystal's structure and ground state.", "The ground state's bands, in r²SCAN+rVV10, touch or overlap only slightly, and that functional can close a real gap."]}, "run_times": {"this_property": ["r²SCAN+rVV10 single point (15 atoms, 128 k-points): 36 s on 4 vCPUs (AMD EPYC).", "r²SCAN+rVV10 single point, 63 runs: from 19 s (15 atoms, 400 k-points) to 3.8 min (30 atoms, 200 k-points) on 16 vCPUs (AMD EPYC), summing to 1.7 h.", "phonopy, phonon spectrum and thermal properties from given force constants (15 atoms): 2 s on 4 vCPUs (AMD EPYC).", "phonopy, phonon density of states from given force constants (15 atoms): 1 s on 4 vCPUs (AMD EPYC).", "phonopy, phonon dispersion from given force constants (15 atoms): 2 s on 4 vCPUs (AMD EPYC).", "Together these used 27 vCPU-hours."]}}